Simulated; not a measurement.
{"formula": "Ba2SmCu3O7", "space_group": "Pmmm", "property": "magnetic ordering temperature, exchange couplings and magnons", "method": {"name": "r²SCAN linear response, with a classical Monte Carlo", "program": "Our DFT code and UppASD 6.0.2"}, "notes": ["These values belong to the calculated collinear order, which may well not be the real one, and another order would have others.", "The spins are turned slightly, with all the electrons free to relax, and the energy is mapped on E = −Σ J e·e over pairs of unit vectors, so a positive J favours parallel spins.", "The model leaves out anisotropy, which can hold a collinear order against a small gain.", "The Curie–Weiss temperature is much rougher than an ordering temperature, and can have the wrong sign where couplings compete.", "A coupling's neighbours are the number of such pairs that an atom of its first site has, on average.", "An element's sites are numbered as they come in the structure.", "The remaining notes are on the crystal's structure and ground state.", "Sm is calculated as trivalent, with its 4f electrons held in the core, so their moment and levels are left out. Its PAW file is pslibrary's, regenerated with an added f projector that was set by agreement with VASP.", "Without a U, r²SCAN can turn an insulating oxide or halide with moments into a metal.", "r²SCAN can give a metal moments that are too large, or that the real one lacks, and can choose the wrong order."], "caution": "Some of these results are doubtful; see the notes after them.", "structure": {"cell": {"a": 3.85, "b": 3.886, "c": 11.681}, "sites": [["Ba", "2q", 0, 0, 0.3191], ["Sm", "1a", 0, 0, 0], ["Cu", "1h", 0.5, 0.5, 0.5], ["Cu", "2t", 0.5, 0.5, 0.1494], ["O", "1d", 0.5, 0, 0.5], ["O", "2r", 0, 0.5, 0.1271], ["O", "2s", 0.5, 0, 0.1269], ["O", "2t", 0.5, 0.5, 0.342]], "relaxed_in": "r²SCAN", "starting_structure": "a measured one from the Crystallography Open Database"}, "values": {"neel_temperature_without_4f_moments_K": null, "mean_field_temperature_without_4f_moments_K": null, "curie_weiss_temperature_without_4f_moments_K": -171, "model_keeps_the_order": false, "magnon_bandwidth_meV": null, "mean_spins_with_what_they_induce_μB": {"Cu2": 0.57}, "chief_couplings": [{"pair": "Cu2–Cu2", "distance_Å": 3.49, "neighbours": 1, "spins": "opposed", "J_meV": -1.1}, {"pair": "Cu2–Cu2", "distance_Å": 3.85, "neighbours": 2, "spins": "opposed", "J_meV": -13.3}, {"pair": "Cu2–Cu2", "distance_Å": 3.89, "neighbours": 2, "spins": "opposed", "J_meV": -14.6}, {"pair": "Cu2–Cu2", "distance_Å": 5.47, "neighbours": 4, "spins": "parallel", "J_meV": 4.7}, {"pair": "Cu2–Cu2", "distance_Å": 6.49, "neighbours": 4, "spins": "opposed", "J_meV": -0.38}, {"pair": "Cu2–Cu2", "distance_Å": 8.19, "neighbours": 1, "spins": "parallel", "J_meV": -1.1}, {"pair": "Cu2–Cu2", "distance_Å": 10.94, "neighbours": 4, "spins": "parallel", "J_meV": -1.2}, {"pair": "Cu2–Cu2", "distance_Å": 11.66, "neighbours": 2, "spins": "opposed", "J_meV": 1.5}]}, "ground_state": {"method": "r²SCAN", "program": "our DFT code", "energy_above_hull_meV_per_atom": 3, "magnetic_order_without_4f_moments": "antiferromagnetic"}, "notes_on_the_results": {"notes": ["An oxide or a halide without a gap is often a false metal, whose couplings can be far from the real crystal's.", "In this calculation it is a metal. The 4f spins of Sm are left out, since those electrons are held in the core. So these results are for the other spins alone. In the real crystal the 4f spins couple to those, which can change the order, its temperature and its magnons, most where the other spins' own couplings are weak.", "All of one atom's couplings add up to: Cu2 +58.9 meV. In such a sum each counts as positive where it favours this order. The model fades them out between 12 and 24 Å, and each sum is of the faded ones, though the chief couplings are given whole. In the model, parallel spins lie 52 meV per spin above this order, with the structure held.", "Cooled in UppASD, the model ends in a spiral or canted state, 3.4 meV per spin below this order. That gain is 10.4% of the cooled state's energy. In that state the Cu2–Cu2 pairs at 3.85 Å that are opposed in this order have a mean cosine of −0.74, and the Cu2–Cu2 pairs at 5.47 Å that are parallel in this order have a mean cosine of +0.74.", "In a classical Monte Carlo (UppASD) the cooled state orders at 101 K, against 251 K in mean field. Since that state isn't the collinear order that was calculated, neither of its temperatures is given as a value. Couplings from small turns may not hold so far from the calculated order, so they suggest only that turning some spins would lower it. In one direction its order has next to no stiffness, since its layers or chains are hardly coupled or since couplings cancel, and a lone layer or chain of such spins never quite orders. So the Monte Carlo's figure is only an estimate: the temperature at which the order spreads across the finite sample that was simulated, or across one of its layers. Whether and where the real crystal orders would depend on its anisotropy and on quantum fluctuations, which are left out.", "The response is on a k-mesh of 243 points, with a smearing of 0.1 eV.", "A metal's distant couplings converge slowly. In our test on 142 metals of up to 16 atoms, by the force theorem, a k-mesh 1.5 times as fine, with the couplings faded out by 36 Å, changed the mean-field temperature by a median 1%. It changed those stiffnesses and magnon speeds that we would give as values by a median 3%, and one in ten by over 14%, and it reversed the order's stability against small turns in 9 of the metals."]}, "run_times": {"this_property": ["Our DFT code, r²SCAN single point (26 atoms, 48 k-points, spin-polarised, light settings): 13 s on 16 vCPUs (AMD EPYC).", "Our DFT code, r²SCAN single point with exchange couplings (26 atoms, 243 k-points, spin-polarised): 24 min on 16 vCPUs (Intel Xeon).", "UppASD, classical Heisenberg Monte Carlo temperature scan with the model's ground state (4 spins and 1,328 couplings per cell, supercells of some thousands of spins): 29 min on 2 vCPUs (Intel Xeon).", "Together these used 7.4 vCPU-hours."]}}